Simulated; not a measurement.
{"formula": "Sc6PN2S3", "space_group": "C2/m", "property": "Bader charges", "method": {"name": "r²SCAN, with Bader's analysis of the density", "program": "our DFT code", "known_error": "In our tests on over 100 crystals, our DFT code's and VASP's mean charges of an element differed by 0.01 e in the median, and by about 0.3 e at most, in perchlorates, where our DFT code's match a calculation with all the electrons."}, "notes": ["A Bader charge is not an oxidation state: in a salt it's usually smaller, and in an alloy it also counts how the atoms share the space.", "Our own script averages the atoms' charges, and gives any maximum of the density on a bond between two like atoms of a non-metal or metalloid to those atoms.", "Electrons between the atoms, as in an electride, count as an atom's unless the density has a maximum there."], "structure": {"cell": {"a": 15.539, "b": 3.493, "c": 7.179, "beta": 104.7}, "sites": [["Sc", "4i", 0.1704, 0, 0.1244], ["Sc", "4i", 0.1798, 0, 0.5614], ["Sc", "4i", 0.4804, 0, 0.7406], ["P", "2a", 0, 0, 0], ["N", "4i", 0.3288, 0, 0.6603], ["S", "2c", 0, 0, 0.5], ["S", "4i", 0.3367, 0, 0.1693]], "relaxed_in": "r²SCAN", "starting_structure": "a calculated one from the Alexandria database"}, "values": {"mean_charges_e": {"Sc": 1.7, "P": -1.82, "N": -2.01, "S": -1.46}, "mean_basin_volumes_Å3": {"Sc": 10.1, "P": 24.2, "N": 16.2, "S": 23.7}}, "ground_state": {"method": "r²SCAN", "program": "our DFT code", "energy_above_hull_meV_per_atom": 88, "magnetic_order": "none"}, "run_times": {"this_property": ["Our DFT code, r²SCAN single point with Bader charges (12 atoms, 525 k-points): 12 s on 16 vCPUs (AMD EPYC)."]}}